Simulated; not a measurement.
{"formula": "CaNi2GeSi", "space_group": "I4mm", "property": "optical response and colour of a metal", "method": {"name": "r²SCAN", "program": "dft", "known_error": "In our tests on 21 metals, its reflectance near 633 nm missed the measured one by 4 percentage points in the median, but by 19 to 28 in copper, TiN and AuAl₂, and in an earlier test by 38 in VN."}, "notes": ["The spectrum is that of independent particles, without local fields or spin–orbit coupling. The free electrons' damping isn't calculated, but taken as 0.1 eV. The transitions between bands are smeared by 0.1 eV, and their lifetimes, which would smooth peaks and dips, are left out.", "A reflectance is a flat surface's at normal incidence, and the colour is that of its mirror reflection in daylight. They and ε are means over polarisations. The film is free-standing and has that mean ε, and the sunlight is AM1.5G. The sphere is far smaller than the wavelength, and a value for a range is a mean over photon energy. The dip is the lowest clear local minimum from 390 to 750 nm, and its place is only rough.", "The lowest plasmon is taken as the first energy at which ε₁ rises through zero with an ε₂ under 2, or under 5 if that zero is sharp. The strongest peak of energy loss can lie far higher. Over 8 eV ε₁ often grazes zero, so the plasmon can be many eV wide, and another zero could have counted. Its energy hasn't been tested against measurement."], "values": {"unscreened_plasma_energy_of_free_electrons_eV": 5.37, "polarisation_of_plasmon_and_onset": "none, as they are those of the mean ε", "lowest_plasmon_eV": 16.28, "interband_onset_eV": null, "reflectance_percent": {"450 nm": 38, "550 nm": 39, "633 nm": 48, "650 nm": 50}, "permittivity_at_633_nm": {"ε1": -2.2, "ε2": 8.4}, "dip_in_reflectance": {"wavelength_nm": 470, "reflectance_percent": 38}, "interband_ε2": {"0.5 eV": 55, "0.75 eV": 33, "1 eV": 20, "1.25 eV": 13, "1.5 eV": 10, "2 eV": 8.1, "3 eV": 10, "5 eV": 6.5}, "plasmonic_quality_−ε1/ε2_at_633_nm": 0.26, "colour_CIELAB": {"L*": 70, "a*": 5, "b*": 2, "C*": 5}, "sunlight_absorbed_by_an_opaque_piece_percent": 40, "daylight_through_a_10_nm_film_percent": 45, "width_of_hyperbolic_range_eV": 0.0, "absorption_of_a_small_sphere_in_water_um2_per_um3": {"400 to 700 nm": 24, "700 to 1350 nm": 7.6}, "mean_interband_ε2_from_800_to_2500_nm": 24}, "structure": {"cell": {"a": 3.996, "c": 9.844}, "sites": [["Ca", "2a", 0, 0, 0], ["Ni", "4b", 0, 0.5, 0.2451], ["Ge", "2a", 0, 0, 0.372], ["Si", "2a", 0, 0, 0.6341]], "relaxed_in": "r²SCAN", "starting_structure": "a calculated one from the Open Quantum Materials Database"}, "ground_state": {"method": "r²SCAN", "program": "dft", "energy_above_hull_meV_per_atom": 14, "magnetic_order": "none"}, "notes_on_the_results": {"notes": ["The free electrons' plasma energy is 5.37 eV (5.4 across c and 5.3 along c). The mean ε₁ first rises through zero at 2.32 eV, but with an ε₂ of 9.0 that is too damped to count as a plasmon. The lowest zero that is sharp, or has little loss, is the plasmon at 16.28 eV.", "Up to 8 eV, the mean ε₂ of the transitions between bands has local peaks of 10 at 3.2 eV and 7.5 at 5.5 eV. It is already over 1 at 0.3 eV, the lowest energy that is looked at, so no onset is given. A clear window, in which it stays under 1 just above the plasmon, is looked for only where the plasmon lies under 5 eV.", "At 633 nm, depending on the polarisation, it reflects 46% across c and 50% along c, a contrast of 4 points.", "Between 0.5 and 5 eV, a small sphere of it in water absorbs with its most prominent peak at 1.97 eV, where its cross-section for each volume is 29 μm² per μm³ and ε is −3.0 + 4.5i for the polarisation that absorbs most. By 5 eV that cross-section has risen further, to 53. The sphere's plasmon needs ε₁ near −3.5 and a small ε₂.", "From 6.83 eV to 7.58 eV, ε₁ is negative for one polarisation and positive for another, and that is the widest of several such stretches. But to count as hyperbolic it has to be larger in size than ε₂ in both, and no such range is 0.05 eV wide. Within that stretch it comes nearest at 7.32 eV, where ε is 0.54 + 5.6i across c and −1.7 + 5.8i along c."]}, "run_times": {"this_property": ["r²SCAN single point with independent-particle optics (5 atoms, 864 k-points, 74 bands, k·p interpolation between the k-points): 60 s on 4 vCPUs (AMD EPYC)."]}}